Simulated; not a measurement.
{"formula": "PbNi(SeO3)2", "space_group": "Cmc2_1", "property": "dielectric response", "method": {"name": "r²SCAN+U (U = 2.4 eV on Ni) finite displacements for the vibrations and the Born charges, by forces and Berry phases, and HSE06 perturbation theory for the electronic permittivity, at 0 K, in its magnetic order and averaged over that order's domains", "program": "dft", "known_error": "In our tests of this method on magnetic insulators in which HSE06 gave a value, most of them with a U, the electronic permittivity was typically 5% from the measured one (12 crystals, whose mean errors reached 10%), and the static one typically 7% (15, many measured at room temperature, whose mean errors reached 21%)."}, "notes": ["Perturbation theory here doesn't take r²SCAN with spin, so the electronic permittivity is HSE06's, on the same structure.", "r²SCAN can greatly overstate the polar distortion of a salt of Pb or Bi, and the frequencies and the static permittivity may then be well off.", "The indices and the reflectance, at normal incidence, hold well below the gap and above the vibrations, and the polarisability is by Clausius and Mossotti's relation. A single permittivity is a mean over directions, and the single index and the reflectance follow from the mean electronic permittivity. The principal indices are listed lowest first, and the birefringence is their spread.", "Tensors have x along a and y in the plane of a and b, and a Born tensor is that of the atom at its site's listed position, with a row for each direction of the field. An element's sites are numbered in the structure's order.", "The listed frequencies are harmonic, at Γ and transverse, with each degenerate set given once. Stability away from Γ wasn't calculated.", "The static permittivity is for a cell that keeps its shape, so it leaves out any part from a piezoelectric strain.", "The values leave out spin–orbit coupling.", "The remaining notes are on the crystal's structure and ground state.", "A real form can lie above another if it is made at high pressure or temperature. DFT can also misrank two forms, as r²SCAN puts rutile above anatase, and hcp Co above bcc.", "In our tests on oxides of divalent Mn or Ni, the gap in r²SCAN with a U was mostly too narrow, by up to 1.8 eV.", "With spin–orbit coupling a gap in r²SCAN+U is usually too narrow, so it needn't be nearer the real one than the gap without.", "r²SCAN+U can choose the wrong magnetic order, or give one to a crystal that really has none."], "caution": "The crystal's structure or ground state is in some doubt; see the notes after the results.", "structure": {"cell": {"a": 5.479, "b": 9.211, "c": 11.519}, "sites": [["Pb", "4a", 0, 0.1727, 0], ["Ni", "4a", 0, 0.1665, 0.3164], ["Se", "4a", 0, 0.1693, 0.6607], ["Se", "4a", 0, 0.4864, 0.853], ["O", "4a", 0, 0.0633, 0.7814], ["O", "4a", 0, 0.35, 0.4208], ["O", "8b", 0.2286, 0.3962, 0.9266], ["O", "8b", 0.2477, 0.2791, 0.6849]], "relaxed_in": "r²SCAN+U (U = 2.4 eV on Ni)", "starting_structure": "a measured one from the Crystallography Open Database"}, "values": {"static_permittivity": 16.6, "electronic_permittivity": 3.89, "ionic_permittivity": 12.7, "refractive_index": 1.97, "principal_refractive_indices": [1.901, 2.0, 2.014], "birefringence": 0.113, "reflectance_below_the_gap": 0.107, "electronic_polarisability_Å3_per_formula_unit": 17.0, "static_permittivity_tensor": [[26.4, 0, 0], [0, 11.6, 0], [0, 0, 11.7]], "electronic_permittivity_tensor": [[4.06, 0, 0], [0, 4.0, 0], [0, 0, 3.61]], "born_charges_e": [{"site": "Pb", "mean": 3.43, "tensor": [[3.4, 0, 0], [0, 3.17, 0.33], [0, 0.14, 3.71]]}, {"site": "Ni", "mean": 2.34, "tensor": [[2.61, 0, 0], [0, 2.49, -0.25], [0, 0.02, 1.9]]}, {"site": "Se1", "mean": 2.81, "tensor": [[3.65, 0, 0], [0, 2.69, -0.73], [0, -1.22, 2.1]]}, {"site": "Se2", "mean": 2.75, "tensor": [[3.02, 0, 0], [0, 3.7, 0.09], [0, 0.07, 1.53]]}, {"site": "O1", "mean": -1.93, "tensor": [[-1.27, 0, 0], [0, -2.04, 1.06], [0, 0.62, -2.48]]}, {"site": "O2", "mean": -1.84, "tensor": [[-1.63, 0, 0], [0, -2.76, 0.87], [0, 0.07, -1.13]]}, {"site": "O3", "mean": -1.85, "tensor": [[-2.15, 0.16, -0.32], [0.28, -2.19, 0.58], [0.09, 0.32, -1.21]]}, {"site": "O4", "mean": -1.93, "tensor": [[-2.75, -1.19, -0.11], [-0.83, -1.44, -0.24], [0.52, 0.23, -1.61]]}], "infrared_active_frequencies_cm-1": [36, 47, 58, 77, 87, 95, 105, 108, 123, 135, 139, 157, 158, 162, 194, 195, 205, 208, 211, 229, 252, 259, 266, 270, 322, 329, 331, 361, 382, 416, 418, 449, 484, 542, 565, 654, 670, 700, 700, 700, 723, 802, 805, 810, 818], "permittivity_that_each_adds": [0.03, 5.29, 0.48, 0.32, 0.66, 1.63, 0.04, 0.11, 0.62, 0.0, 0.0, 0.0, 0.01, 0.0, 0.15, 0.0, 0.01, 0.43, 0.0, 0.33, 0.09, 0.0, 0.67, 0.11, 0.32, 0.04, 0.0, 0.0, 0.0, 0.03, 0.11, 0.23, 0.01, 0.08, 0.01, 0.24, 0.18, 0.24, 0.04, 0.0, 0.07, 0.04, 0.0, 0.0, 0.0], "other_optical_frequencies_cm-1": [32, 60, 106, 114, 153, 208, 232, 311, 359, 392, 653, 671], "highest_polar_longitudinal_frequency_cm-1": 821}, "ground_state": {"method": "r²SCAN+U", "program": "dft", "energy_above_hull_meV_per_atom": 6, "magnetic_order": "antiferromagnetic"}, "notes_on_the_results": {"notes": ["Of the 12.7 that the ions add to the mean permittivity, 5.29 comes from the vibration at 47 cm⁻¹ (kinetic energy 53% Pb, 21% O and 16% Se) and 1.63 from that at 95 cm⁻¹ (55% Pb, 25% Se and 15% O). The polar vibrations' mean frequency, weighted by what each adds and taken over inverse squares, is 66 cm⁻¹.", "The lowest optical vibration's kinetic energy is 82% Pb, and the highest one's 90% O and 10% Se.", "For comparison, the crystal was relaxed again and calculated wholly in PBEsol, with a U of 6.2 eV on Ni. Its volume there is 1.1% smaller. Its gap on the k-mesh is then 3.51 eV. That gives a mean electronic permittivity of 4.48 and a static one of 17.4, with the lowest vibration at 31 cm⁻¹. That relaxation, and any run in PBEsol with phonons or Berry phases, count in this record's times, but not in its values.", "The remaining notes are on the crystal's structure and ground state.", "The crystal lies 6 meV per atom above another structure of this formula, a measured one (COD 4342415) in space group Pnma.", "The ground state's band edges weren't searched for again with spin–orbit coupling, so its gap with that may be too wide."]}, "run_times": {"this_property": ["r²SCAN+U finite-difference Γ-point phonons with their ground state (40 atoms, 16 k-points, spin-polarised): 15 min on 16 vCPUs (AMD EPYC).", "r²SCAN+U single point with Berry-phase polarisation, 61 runs (40 atoms, 30 k-points, spin-polarised): 32 s to 2.8 min each on 16 vCPUs, summing to 83 min.", "HSE06 single point (40 atoms, 4 k-points, spin-polarised): 50 s on 16 vCPUs (AMD EPYC).", "HSE06 DFPT permittivity and Born charges with their ground state (40 atoms, 4 k-points, further k-points of its own for the field's response, spin-polarised): 19 min on 32 vCPUs (Intel Xeon).", "PBEsol+U single point (40 atoms, 16 k-points, spin-polarised): 35 s on 4 vCPUs (AMD EPYC).", "PBEsol+U single point (40 atoms, 64 k-points, spin-polarised): 37 s on 16 vCPUs (AMD EPYC).", "PBEsol+U relaxation (40 atoms, 16 k-points, spin-polarised, 7 steps): 41 s on 16 vCPUs (AMD EPYC).", "PBEsol+U single point with band energies, 3 runs (40 atoms, 64 k-points, spin-polarised): from 83 s (bands at 34 k-points) to 95 s (bands at 49 k-points) on 16 vCPUs (AMD EPYC), summing to 4.5 min.", "PBEsol+U DFPT Γ-point phonons, permittivity and Born charges with their ground state (40 atoms, 16 k-points, further k-points of its own for the field's response, spin-polarised): 7.0 min on 16 vCPUs (AMD EPYC).", "PBEsol+U DFPT Γ-point phonons with their ground state (40 atoms, 64 k-points, spin-polarised): 85 min on 16 vCPUs (Intel Xeon).", "Together these used 62 vCPU-hours."]}}